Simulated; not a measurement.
{"formula": "PrAgSb2", "space_group": "P4/nmm", "property": "orbital make-up of the electronic states", "method": {"name": "r²SCAN+rVV10, with Löwdin's projections of the states", "program": "our DFT code", "known_error": "In our tests on 61 crystals, our DFT code and VASP agreed within 0.05 eV on a centre and 1 point on a share nine times in ten, but another choice of orbitals often changes a share by 10 to 60% of itself, and typically moves a centre by 0.1 eV, or by 0.3 for an early metal's d and 0.7 for a metal's p."}, "notes": ["Our DFT code projects the states on free atoms' orbitals, made orthogonal by Löwdin's method, and our own script averages over energy, so counts and shares are approximate.", "A shell's centre is the mean energy of the middle 80% of its filled states, over all its element's atoms, and its marks are the means around their 10% and 90% points. Its count includes its share of the bonds, so a formally empty shell has one too.", "Energies are from the Fermi level, and states are counted down to −12 eV, or −17 for Pr 5d, Sb 5s and Sb 5p. A shell may have gaps between its marks, so its centre is a mean and needn't be a level. Weight in a distant band can pull a mark far out, and the centre too.", "Densities of states are of both spins, and are converged to about 5%, except beside narrow peaks and in dips. Those at the Fermi level are averaged over about 0.1 eV, so beside a steep edge they take in its tail.", "The rest of the states lies in shells that aren't named, such as most elements' outer s, or in no orbital, as between the atoms. Most metals' empty p shells aren't projected on, so their neighbours' counts and shares take in part of that weight.", "The d shell of Pr is wide enough to take in part of the neighbours' states, so its weight in the filled states and at the Fermi level can be too high.", "These states are calculated without spin–orbit coupling, which would split Sb 5p.", "The remaining notes are on the crystal's structure and ground state.", "Pr is calculated as trivalent, with its 4f electrons held in the core, so their moment and levels are left out. Its PAW file is pslibrary's, regenerated with an added f projector that was set by agreement with VASP.", "The ground state's values with spin–orbit coupling are our DFT code's without it, plus the changes that VASP finds in r²SCAN, since our DFT code can't add it with our PAW files that hold 4f electrons in the core."], "values": {"filled_shells": {"Pr 5d": {"electrons_per_atom": 2.3, "centre_eV": -2.43, "lower_mark_eV": null, "upper_mark_eV": -0.7}, "Ag 4d": {"electrons_per_atom": 9.8, "centre_eV": -4.84, "lower_mark_eV": -5.6, "upper_mark_eV": -3.5}, "Sb 5s": {"electrons_per_atom": 1.6, "centre_eV": -9.29, "lower_mark_eV": -10.8, "upper_mark_eV": -4.9}, "Sb 5p": {"electrons_per_atom": 3.6, "centre_eV": -2.63, "lower_mark_eV": -5.6, "upper_mark_eV": -0.7}}, "states_at_the_fermi_level_per_eV_per_atom": 0.2, "mean_states_per_eV_per_atom_in_ranges_from_the_fermi_level": {"−1.5 to 0 eV": 0.53, "−0.3 to 0 eV": 0.31, "0 to 0.3 eV": 0.18, "0 to 1.5 eV": 0.2}, "shares_at_the_fermi_level_percent": {"Sb 5p": 64, "Pr 5d": 20, "Sb 5s": 6, "Ag 4d": 5, "the rest": 4}, "states_at_the_fermi_level_per_eV_per_atom_of_its_element": {"Pr 5d": 0.17, "Ag 4d": 0.041, "Sb 5s": 0.022, "Sb 5p": 0.26}}, "structure": {"origin_choice": 2, "cell": {"a": 4.359, "c": 10.839}, "sites": [["Pr", "2c", 0.25, 0.25, 0.2638], ["Ag", "2a", 0.75, 0.25, 0], ["Sb", "2b", 0.75, 0.25, 0.5], ["Sb", "2c", 0.25, 0.25, 0.8291]], "relaxed_in": "r²SCAN+rVV10", "starting_structure": "a calculated one from the Materials Project"}, "ground_state": {"method": "r²SCAN+rVV10", "program": "our DFT code", "energy_above_hull_meV_per_atom": 0, "magnetic_order_without_4f_moments": "none"}, "notes_on_the_results": {"notes": ["Part of Pr 5d lies far down, among the s bands, which pull its lower mark down to −7.7 eV, so that isn't given as a value.", "Within 1.5 eV of the Fermi level the density of states, per eV and atom and averaged over about 0.1 eV, is highest (0.82) at the lower end of that range. Within 1.5 eV of the Fermi level it is lowest (0.13) at +0.55 eV.", "The remaining notes are on the crystal's structure and ground state.", "An estimate puts this formula's other structure higher. It rests on a stored DFT result in VASP's r²SCAN, shifted by a fit to the scale of our DFT code's r²SCAN+rVV10. Only the shift depends on a structure that a learned potential relaxed."]}, "run_times": {"this_property": ["Our DFT code, r²SCAN+rVV10 single point with density of states (8 atoms, 256 k-points, 1,350-point k-mesh for the density of states): 20 s on 16 vCPUs (AMD EPYC)."]}}